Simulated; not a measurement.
{"formula": "Y2Hf3Si4", "space_group": "P2_1/c", "property": "electric field gradients and quadrupole couplings", "method": {"name": "r²SCAN", "program": "dft", "known_error": "In our tests on 74 crystals, 83 quadrupole couplings of various elements lay typically 10% from the measured ones, and within 25% four times in five, though small ones can be far off."}, "notes": ["The gradients are for atoms at rest. Vzz is the tensor's principal value of largest size. A coupling is the size of eQVzz/h, for the isotope's tabulated quadrupole moment Q (Stone, IAEA, INDC(NDS)-0833, 2021). A site's number counts its element's sites in the structure's order.", "Spin–orbit coupling is left out, which can move the gradients at and beside Hf. In our tests it moved some heavy elements' by next to nothing, and Bi's in Bi₂Se₃ by over half."], "caution": "Some of these results are doubtful; see the notes after them.", "structure": {"cell": {"a": 7.257, "b": 7.261, "c": 7.049, "beta": 108.36}, "sites": [["Y", "4e", 0.3096, 0.171, 0.4284], ["Hf", "2a", 0, 0, 0], ["Hf", "4e", 0.2469, 0.6793, 0.2505], ["Si", "4e", 0.008, 0.1237, 0.6294], ["Si", "4e", 0.4175, 0.5329, 0.6299]], "relaxed_in": "r²SCAN", "starting_structure": "a calculated one from the Alexandria database"}, "values": {"sites": {"Y": {"Vzz_1e21_V_per_m2": 3.98, "asymmetry": 0.64}, "Hf1": {"Vzz_1e21_V_per_m2": 13.2, "asymmetry": 0.17, "Vzz_axis": "at 87° to its shortest bond (to Si)", "isotope": "177Hf", "quadrupole_coupling_size_MHz": 1073, "highest_NQR_line_MHz": 229}, "Hf2": {"Vzz_1e21_V_per_m2": 7.67, "asymmetry": 0.7, "Vzz_axis": "at 46° to its shortest bond (to Si)", "isotope": "177Hf", "quadrupole_coupling_size_MHz": 625, "highest_NQR_line_MHz": 127}, "Si1": {"Vzz_1e21_V_per_m2": 2.64, "asymmetry": 0.54}, "Si2": {"Vzz_1e21_V_per_m2": 2.58, "asymmetry": 0.97}}}, "ground_state": {"method": "r²SCAN", "program": "dft", "energy_above_hull_meV_per_atom": 0, "magnetic_order": "none"}, "notes_on_the_results": {"notes": ["At Y, Si1 and Si2, a coarser mesh of k-points may change the gradient by up to a quarter, or by 0.04 × 10²¹ V/m² where it is small.", "Where the asymmetry is near 1, Vzz's sign and axis say little."]}, "run_times": {"this_property": ["r²SCAN single point with electric field gradients, 2 runs (18 atoms): 25 s (280 k-points) and 55 s (560 k-points) on 16 vCPUs (AMD EPYC)."]}}